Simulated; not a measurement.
{"title": "Selective deposition: a molecule's loss from a full layer of triazole [1,2,4-triazole] on amorphous Si₃N₄ with 4.3 NH₂ and 4.3 NH per nm², by H₂O [water]", "notation": "A star marks what is bound to the surface. Where an atom or a bond is called the face's, it may be the layer's.", "scope": "Only a few sorts of loss were searched, and “the by-product” is whatever leaves the layer. What leaves may be another tautomer than the inhibitor's.", "series": [{"series": "Selective deposition: a molecule's loss from a layer of triazole [1,2,4-triazole] on each surface, by H₂O [water]", "what_changes": "the surface"}, {"series": "Selective deposition: a molecule's loss from a layer of each inhibitor on amorphous Si₃N₄ with 4.3 NH₂ and 4.3 NH per nm², by H₂O [water]", "what_changes": "the inhibitor"}, {"series": "Selective deposition: a molecule's loss from a layer of triazole [1,2,4-triazole] on amorphous Si₃N₄ with 4.3 NH₂ and 4.3 NH per nm², by each co-reactant", "what_changes": "the co-reactant"}], "method": {"slab": "The slab was cut from a glass that learned NEP potentials quenched from the melt, and that r²SCAN+rVV10 relaxed to zero stress. Its lower part is held, and the cut bonds there are capped with H. The learned PET-MAD-S 1.6 annealed both the glass and the slab's top, and r²SCAN+rVV10 then chose among several forms. It carries a layer of C₂H₂N₃ from triazole, held by N–Si bonds, in place of some of the face's NH₂ (triazole + NH₂* → C₂H₂N₃* + NH₃), with 4 in the cell, or 3.4 per nm². Learned potentials proposed that packing, and it's full by our own criterion. For each sort of loss up to three molecules were tried, from the half that the potential finds better held (or the nearest pairs, for a disulfide), and the easiest is given. A weaker one may go sooner, and the last ones later. For this record DFT relaxed all but the 39 held atoms of the slab's 121 (Si₃₁C₈H₂₈N₅₄), in a periodic cell of 10.73 by 10.87 Å at 87° (1.16 nm²) that is 27.5 Å high.", "dft": "Plane-wave PAW DFT in our DFT code, with a cutoff of 540 eV (around which the plane waves fade out), the Γ point alone, Gaussian smearing of 0.01 eV and a dipole correction. Each gas is one molecule in a box, at the same cutoff. Structures were converged on r²SCAN+rVV10's own forces, to 0.03 eV/Å unless a doubt says otherwise, by our optimiser, in which a learned potential only chooses the next point. Each energy is then a single point with a search for lower electronic states, magnetic ones included. The values in HSE06-D3(BJ), optB88-vdW, rev-vdW-DF2 and ωB97M-V are such single points on r²SCAN+rVV10's structures, and not those methods' own minima or saddles. VASP 6.6.1 repeated r²SCAN+rVV10's single points, with its own PAW datasets and a cutoff of 600 eV.", "search_for_poses": "The bound state is the lowest unreacted one that the searches for reactions met, so only places near the reacting sites were tried.", "search_for_reactions": "The sorts of reaction were chosen by rule, from the molecule's groups and the face's sites. Each was searched with the potential PET-MAD (PET-MAD-S 1.6, learned from r²SCAN without spin), with D3(BJ) added, from many docked starts at a few sites of each kind, by climbing from half-made bonds and by driving them. DFT followed the likeliest paths of the likeliest sorts, going by their tops and by how firmly their products are held. A product is its own path's, and a lower one may lie at another site. A saddle has a negative curvature in DFT, and was followed down on both sides. No barrier was searched for between the gas, the bound state and a path's own start. A lower path, or another reaction altogether, may exist.", "warnings": "The optimiser's points go through the program's interface for dynamics, which can warn of a trajectory's energy whenever the search jumps to an unrelated structure. A real change of electronic state at a given structure shows against its single point, and is then listed as a doubt.", "states": "All of these are r²SCAN+rVV10's, unless a key names another method. An atom's number is its place in the cell, and a bonded neighbour is any atom within about 1.3 times the sum of the covalent radii, which at a saddle can be a mere contact. Energies count from the surface before the step, with any arriving gas far away. An imaginary wavenumber is from DFT's curvature along a direction that the optimiser's model gave, so its size is a lower limit. A slab's gap and edges are those of the whole thin slab at its k-points, surface states and underside included, so they aren't the material's own. Where a molecule has no bound empty level, its LUMO is a state of its box. The dipole is the whole cell's, and is positive where its positive end is on top. Lists of vibrations hold the other atoms still, and so can give a smaller imaginary one. Positions are those of the molecule and the atoms that hold it, with the vacuum along +z."}, "known_errors": ["This method's transition states missed our check against measurements: r²SCAN+rVV10 put 18 of 19, mostly of small molecules on silicon and metals, lower against the gas than experiments do, and was off by 0.38 eV on average (76% of their mean size, or 3.7 decades in a rate at 250 °C), and rev-vdW-DF2 by 0.30 eV (59%). A second check judged r²SCAN+rVV10's mean errors by pass marks that we fixed beforehand. Its measurements are mostly of small molecules, and its desorptions mostly of weakly bound ones, near 200 K. The 55 free-energy barriers to desorption from metals were 22% off, mostly too high, which passes, but is no better than guessing one value for all (rev-vdW-DF2 was 30% off, mostly too low, and misses). Without Au and Ag r²SCAN+rVV10's error is 32%, which would miss. The 31 on bare oxides and graphite were 18% off, which passes (rev-vdW-DF2 was 29% off, and misses). The 20 prefactors of desorption were 1.5 decades off, mostly too high, which only just passes, but is no better than guessing one value for all. The 16 free-energy barriers to a first reaction on metals were 26% off, mostly too low, which misses (rev-vdW-DF2 was 26% off, mostly too low, and misses). The 14 free-energy barriers to a layer's decomposition on metals were 51% off, mostly too high, which misses, and is no better than guessing one value for all (rev-vdW-DF2 was 50% off, and misses). The worst was four times too high, in a perfect layer that left its fragments no free site, and 3 more layers gave no value. The 10 chances that a precursor reacts at a collision were 4.2 decades off, too high in 8, which misses, and is no better than guessing one value for all (rev-vdW-DF2 was 4.0 decades off, too high in 8, and misses). About half of those references are our estimates from the dose that saturates a face, whereas the calculation is for its best site. The 12 chances that H₂ or CH₄ reacts at a collision with a metal were 1.6 decades off, too high in 12, which passes (rev-vdW-DF2 was 1.0 decades off, too high in 10, and passes). The 43 full layers' densities were 27% off, which misses. On metals the outcome was right for 42 of 43 molecules that react on heating, and 18 of 27 that leave whole, which misses. Another 5 of its slowest cases hadn't ended. No rate was checked for a precursor of Mo, Ru or Hf, on a native oxide, or for any precursor on a layer.", "Outside the rates, energies are electronic ones, extrapolated to no smearing, with no zero-point, thermal or entropy terms and no spin–orbit coupling. They hold for this slab and coverage, and the slab's size wasn't varied for this case.", "The layer is one small, perfect patch, and its neighbours' rearranging adds noise to every energy. A molecule beside a gap, a step or an earlier loss may go much sooner. One that has made further bonds to the face or to its neighbours, which this layer leaves out, may go much later.", "These are calculated steps on ideal slabs, and no forecast of whether or where a film grows, even where the methods agree. A rule that we built on such steps called 22 of 50 published cases of selective deposition rightly (44%), where always saying “no selectivity” gets 25.", "The Si₃N₄ slab isn't in its lowest form. The values here count from the slab as it was prepared, unless they say otherwise."], "doubts": ["This is one patch of 1.2 nm² of one glass, whose sites differ from each other and from other patches'. Its top has tetrahedra that share an edge, which may be unusually reactive.", "Some of these results are doubtful; see the notes after them."], "binding": {"value": {"quantity": "adsorption energy, which is negative where it binds. With its sign turned it's the barrier to desorption, if none lies in the way of adsorption", "eV": {"r²SCAN+rVV10": -0.8, "HSE06-D3(BJ)": -0.68, "optB88-vdW": -0.75, "rev-vdW-DF2": -0.71, "ωB97M-V": -0.79, "r²SCAN+rVV10 in VASP": -0.81}, "agreement": "The slab's 5 methods with dispersion agree on the sign, and span 0.12 eV, or 15% of r²SCAN+rVV10's value."}, "held_by": "1 bond between its O and the face's Si and 1 hydrogen bond between its H and the face's N", "shortest_distances_Å": {"its O to the face's Si": 2.13, "its H to the face's N": 1.82}, "its_most_stretched_bond": "O–H, by 3%", "states": {"the surface alone": {"bonded_neighbours_Å": {"Si69": "N72 1.73, N70 1.74, N50 1.74, N57 1.79, Si59 2.39", "N95": "C96 1.32, C94 1.36"}, "bader_charges_e": {"Si69": 3.18, "N95": -1.19}, "gap_eV": {"r²SCAN+rVV10": 4.05, "HSE06-D3(BJ)": 4.98}, "band_edges_from_the_vacuum_eV": {"r²SCAN+rVV10": {"highest_filled": -6.67, "lowest_empty": -2.61}, "HSE06-D3(BJ)": {"highest_filled": -7.31, "lowest_empty": -2.34}}, "dipole_e_Å": -0.9}, "the free molecule": {"bonded_neighbours_Å": {"O122": "H123 0.96, H124 0.96", "H123": "O122 0.96"}, "bader_charges_e": {"O122": -1.13, "H123": 0.57}, "homo_lumo_gap_eV": {"r²SCAN+rVV10": 7.22, "HSE06-D3(BJ)": 7.97}}, "the bound molecule": {"bonded_neighbours_Å": {"Si69": "N72 1.73, N70 1.77, N57 1.81, N50 1.83, O122 2.13, Si59 2.44", "N95": "C96 1.32, C94 1.36", "O122": "H124 0.96, H123 0.99, Si69 2.13", "H123": "O122 0.99"}, "bader_charges_e": {"Si69": 3.19, "N95": -1.24, "O122": -1.26, "H123": 0.64, "sum over the atoms from the gas": -0.02}, "gap_eV": {"r²SCAN+rVV10": 3.92, "HSE06-D3(BJ)": 4.87}, "dipole_e_Å": -0.55}}, "vibrations": {"method": "r²SCAN+rVV10, harmonic, with imaginary wavenumbers written as negative", "moving_atoms": "H2NOSi", "zero_point_energy_less_the_reactants_eV": 0.11, "wavenumbers_per_cm": [3788, 3186, 1637, 1035, 958, 873, 689, 655, 510, 468, 455, 400, 261, 224, 198]}, "positions_Å": "N50 1.02 9.69 11.71; N57 3.02 7.97 12.16; Si59 -0.08 8.59 12.44; Si69 2.17 9.29 13.07; N70 2.93 10.87 13.32; N72 0.76 8.77 13.92; C94 1.01 5.90 15.77; N95 2.30 6.29 15.56; C96 2.58 5.74 14.39; O122 3.31 8.75 14.79; H123 3.03 7.93 15.27; H124 3.23 9.50 15.39"}, "reactions": [{"sort": "the group's replacement by the co-reactant", "equation": "C₂H₂N₃* + H₂O → triazole + OH*", "reacting_bonds": {"where_the_path's_search_began": "at a Si atom bonded to four N, with its proton passed on by an NH bonded to two Si, for the second molecule that was tried", "bonds_to_form": ["H89–N104", "H123–N65", "O122–Si64"], "bonds_to_break": ["O122–H123", "N104–Si64", "N65–H89"]}, "outcome": "Three saddles were found on the path.", "doubts": ["Some of these results are doubtful; see the notes after them."], "values": [{"quantity": "barrier, from the bound molecule to the highest saddle", "eV": {"r²SCAN+rVV10": 2.32, "HSE06-D3(BJ)": 2.43, "optB88-vdW": 2.3, "rev-vdW-DF2": 2.25, "ωB97M-V": 2.46, "r²SCAN+rVV10 in VASP": 2.34}, "agreement": "The slab's 5 methods with dispersion span 0.21 eV, or 9% of r²SCAN+rVV10's value."}, {"quantity": "energy of the highest saddle, from the reactants apart", "eV": {"r²SCAN+rVV10": 1.52, "HSE06-D3(BJ)": 1.75, "optB88-vdW": 1.55, "rev-vdW-DF2": 1.54, "ωB97M-V": 1.67, "r²SCAN+rVV10 in VASP": 1.53}, "agreement": "The slab's 5 methods with dispersion agree on the sign, and span 0.23 eV, or 15% of r²SCAN+rVV10's value."}, {"quantity": "reaction energy with all the products on the surface, from the reactants apart", "eV": {"r²SCAN+rVV10": -1.3, "HSE06-D3(BJ)": -1.23, "optB88-vdW": -1.3, "rev-vdW-DF2": -1.24, "ωB97M-V": -1.28, "r²SCAN+rVV10 in VASP": -1.3}, "agreement": "The slab's 5 methods with dispersion agree on the sign, and span 0.07 eV, or 5% of r²SCAN+rVV10's value."}, {"quantity": "reaction energy with the by-product in the gas, from the reactants apart", "eV": {"r²SCAN+rVV10": -0.28, "HSE06-D3(BJ)": -0.15, "optB88-vdW": -0.19, "rev-vdW-DF2": -0.27, "ωB97M-V": -0.19, "r²SCAN+rVV10 in VASP": -0.26}, "agreement": "The slab's 5 methods with dispersion agree on the sign, and span 0.13 eV, or 46% of r²SCAN+rVV10's value."}, {"quantity": "desorption energy of the by-product, which includes the surface's relaxation afterwards, with no barrier searched for", "eV": {"r²SCAN+rVV10": 1.02, "HSE06-D3(BJ)": 1.08, "optB88-vdW": 1.11, "rev-vdW-DF2": 0.97, "ωB97M-V": 1.08, "r²SCAN+rVV10 in VASP": 1.04}, "agreement": "The slab's 5 methods with dispersion agree on the sign, and span 0.14 eV, or 14% of r²SCAN+rVV10's value."}], "states": [{"state": "the path's start", "is": "a minimum", "energy_eV": -0.26, "lengths_Å": {"H89–N104": 3.41, "H123–N65": 3.07, "O122–Si64": 3.46, "O122–H123": 0.97, "N104–Si64": 2.78, "N65–H89": 1.02}, "other_bonds_since_the_reactants": "Si64–N105 formed"}, {"state": "saddle 1", "is": "a saddle", "energy_eV": 0.45, "lengths_Å": {"H89–N104": 3.4, "H123–N65": 1.18, "O122–Si64": 2.64, "O122–H123": 1.33, "N104–Si64": 2.79, "N65–H89": 1.03}, "angles_deg": {"Si64–N104–H89": 45, "N65–H89–N104": 91, "O122–H123–N65": 150, "H89–N65–H123": 107, "H123–O122–Si64": 53, "N104–Si64–O122": 102}, "imaginary_wavenumber_per_cm": 534, "bonded_neighbours_Å": {"Si64": "N43 1.66, N55 1.68, N65 1.76, N105 1.79", "N65": "H89 1.03, H123 1.18, Si64 1.76, Si47 1.79", "H89": "N65 1.03", "N104": "C103 1.33, N105 1.37", "O122": "H124 0.96, Si59 1.86", "H123": "N65 1.18"}, "bader_charges_e": {"Si64": 3.22, "N65": -1.91, "H89": 0.47, "N104": -0.77, "O122": -1.36, "H123": 0.55}, "gap_eV": {"r²SCAN+rVV10": 3.85, "HSE06-D3(BJ)": 4.83}, "dipole_e_Å": -0.9, "other_bonds_since_the_reactants": "Si59–O122 and Si64–N105 formed"}, {"state": "intermediate 1", "is": "a minimum", "energy_eV": -0.35, "lengths_Å": {"H89–N104": 3.68, "H123–N65": 1.04, "O122–Si64": 1.85, "O122–H123": 2.49, "N104–Si64": 2.8, "N65–H89": 1.03}, "other_bonds_since_the_reactants": "Si52–N104, Si59–O122 and Si64–N105 formed"}, {"state": "saddle 2", "is": "a saddle", "energy_eV": 1.52, "lengths_Å": {"H89–N104": 1.32, "H123–N65": 1.03, "O122–Si64": 2.45, "O122–H123": 1.92, "N104–Si64": 2.63, "N65–H89": 1.3}, "angles_deg": {"Si64–N104–H89": 60, "N65–H89–N104": 134, "O122–H123–N65": 121, "H89–N65–H123": 87, "H123–O122–Si64": 60, "N104–Si64–O122": 81}, "imaginary_wavenumber_per_cm": 1280, "bonded_neighbours_Å": {"Si64": "N55 1.67, N43 1.67, N65 1.76, N105 1.83", "N65": "H123 1.03, H89 1.30, Si64 1.76, Si47 1.76", "H89": "N65 1.30, N104 1.32", "N104": "H89 1.32, C103 1.32, N105 1.38", "O122": "H124 0.96, Si59 1.76", "H123": "N65 1.03"}, "bader_charges_e": {"Si64": 3.21, "N65": -1.91, "H89": 0.54, "N104": -0.82, "O122": -1.41, "H123": 0.44}, "gap_eV": {"r²SCAN+rVV10": 3.28, "HSE06-D3(BJ)": 4.33}, "dipole_e_Å": -0.78, "other_bonds_since_the_reactants": "Si59–O122 and Si64–N105 formed"}, {"state": "intermediate 2", "is": "a minimum", "energy_eV": 0.4, "lengths_Å": {"H89–N104": 1.02, "H123–N65": 1.02, "O122–Si64": 2.01, "O122–H123": 2.62, "N104–Si64": 2.9, "N65–H89": 3.22}, "other_bonds_since_the_reactants": "Si59–O122 and Si64–N105 formed"}, {"state": "saddle 3", "is": "a saddle", "energy_eV": 1.1, "lengths_Å": {"H89–N104": 1.01, "H123–N65": 1.02, "O122–Si64": 1.7, "O122–H123": 2.67, "N104–Si64": 3.57, "N65–H89": 4.12}, "angles_deg": {"Si64–N104–H89": 95, "N65–H89–N104": 87, "O122–H123–N65": 75, "H89–N65–H123": 75, "H123–O122–Si64": 60, "N104–Si64–O122": 86}, "imaginary_wavenumber_per_cm": 110, "bonded_neighbours_Å": {"Si64": "O122 1.70, N65 1.71, N55 1.73, N43 1.79", "N65": "H123 1.02, Si47 1.70, Si64 1.71", "H89": "N104 1.01", "N104": "H89 1.01, C103 1.34, N105 1.35", "O122": "H124 0.96, Si64 1.70", "H123": "N65 1.02"}, "bader_charges_e": {"Si64": 3.2, "N65": -2.04, "H89": 0.48, "N104": -0.87, "O122": -1.4, "H123": 0.43}, "gap_eV": {"r²SCAN+rVV10": 3.45, "HSE06-D3(BJ)": 4.52}, "dipole_e_Å": -0.67}, {"state": "the path's end", "is": "a minimum", "energy_eV": -1.3, "lengths_Å": {"H89–N104": 1.03, "H123–N65": 1.02, "O122–Si64": 1.64, "O122–H123": 2.85, "N104–Si64": 5.02, "N65–H89": 6.33}, "bonded_neighbours_Å": {"Si64": "O122 1.64, N65 1.68, N43 1.69, N55 1.72", "N65": "H123 1.02, Si64 1.68, Si47 1.70", "H89": "N104 1.03", "N104": "H89 1.03, C103 1.34, N105 1.35", "O122": "H124 0.96, Si64 1.64", "H123": "N65 1.02"}, "bader_charges_e": {"Si64": 3.27, "N65": -2.07, "H89": 0.52, "N104": -0.88, "O122": -1.46, "H123": 0.46}, "gap_eV": {"r²SCAN+rVV10": 3.96, "HSE06-D3(BJ)": 4.89}, "dipole_e_Å": -0.73}, {"state": "the surface after the step", "is": "a minimum", "lengths_Å": {"H123–N65": 1.02, "O122–Si64": 1.65, "O122–H123": 2.84}, "bonded_neighbours_Å": {"Si64": "O122 1.65, N65 1.68, N43 1.69, N55 1.72", "N65": "H123 1.02, Si64 1.68, Si47 1.70", "O122": "H124 0.96, Si64 1.65", "H123": "N65 1.02"}, "bader_charges_e": {"Si64": 3.26, "N65": -2.07, "O122": -1.45, "H123": 0.45}, "gap_eV": {"r²SCAN+rVV10": 3.96, "HSE06-D3(BJ)": 4.89}, "band_edges_from_the_vacuum_eV": {"r²SCAN+rVV10": {"highest_filled": -6.44, "lowest_empty": -2.47}, "HSE06-D3(BJ)": {"highest_filled": -7.08, "lowest_empty": -2.19}}, "dipole_e_Å": -0.75}, {"state": "the leaving gas", "is": "a molecule of C₂H₃N₃", "lengths_Å": {"H89–N104": 1.01}, "bonded_neighbours_Å": {"H89": "N104 1.01", "N104": "H89 1.01, C103 1.34, N105 1.35"}, "bader_charges_e": {"H89": 0.45, "N104": -0.85}, "homo_lumo_gap_eV": {"r²SCAN+rVV10": 6.06, "HSE06-D3(BJ)": 6.96}}], "vibrations_at_its_top": {"method": "r²SCAN+rVV10, harmonic, with imaginary wavenumbers written as negative", "moving_atoms": "C2H5N5OSi2", "zero_point_energy_less_the_reactants_eV": 0.03, "wavenumbers_per_cm": [3734, 3267, 3262, 3233, 1710, 1522, 1514, 1406, 1356, 1321, 1221, 1200, 1194, 1091, 1052, 1047, 971, 963, 926, 900, 896, 888, 857, 755, 695, 685, 671, 628, 598, 578, 524, 505, 467, 455, 425, 349, 315, 273, 253, 219, 200, 132, 93, 76, -1279]}, "positions_Å": {"saddle 2": "N43 7.07 7.56 11.06; Si47 10.05 5.75 11.44; N55 8.91 8.93 12.37; Si59 10.56 8.46 12.91; Si64 7.95 7.57 12.48; N65 8.66 5.96 12.50; H89 7.69 5.42 13.20; C101 6.73 7.77 15.16; N102 6.55 6.88 16.12; C103 6.70 5.70 15.48; N104 6.92 5.84 14.18; N105 6.95 7.20 13.96; H106 6.72 8.84 15.30; H107 6.66 4.74 15.96; O122 9.70 7.64 14.20; H123 9.20 5.97 13.38; H124 10.26 7.04 14.72", "the surface after the step": "N43 7.04 7.59 11.08; Si47 10.02 5.77 11.46; N55 8.94 8.86 12.37; Si64 7.89 7.50 12.54; N65 8.70 6.02 12.51; O122 7.00 7.56 13.92; H123 8.56 5.30 13.21; H124 6.86 6.71 14.34"}, "notes_on_the_results": {"doubts": ["The path's start lies 0.55 eV above the adsorbed complex. No path up to it was converged, so a higher saddle may lie there.", "At the path's start Si64–N104 parted already. No saddle was located for that, and one may lie higher.", "Another proposed path, which might be lower, came to nothing in DFT. It reacted in another way first."]}}], "rates": {"about": "Rates are by transition-state theory, from each named method's energies on r²SCAN+rVV10's structures, with a value for each temperature. The spread is the range of the methods' logarithms. rev-vdW-DF2 and optB88-vdW are close kin, so their agreement shows little. Gases are ideal, with their translation, rigid rotation, symmetry number and spin. Calculated vibrations are r²SCAN+rVV10's harmonic ones, of the whole molecule and of the surface's light atoms that it engages. A small imaginary one counts as real, and any under 50 cm⁻¹ is raised to that. Every site is taken to cover 0.2 nm², to match the calculated one, to ignore its neighbours and to trap each molecule that strikes it while it's empty. Desorption follows from that by detailed balance. “At once” marks a constant over kT/h, about 10¹³ s⁻¹, where this theory fails and no spread is given. A reaction's rate is how fast an unreacted site is converted for good, if that were its only reaction. A layer's group that leaves as a molecule counts as lost only once it's in the gas. The rate includes the wait for a molecule, so it can't exceed the collisions, and methods that all reach that limit may still differ on the barrier. Tunnelling, other conformers and a weakly bound molecule's free gliding are left out, so the spread isn't the whole error. These are single steps on an ideal face, and not rates of growth.", "celsius": [150, 250, 350, 450], "gas_pressure_Pa": 10, "log10_collisions_with_a_site_per_second": [4.8, 4.7, 4.7, 4.7], "the_whole_molecule": {"vibrations": "calculated", "entropy_of_adsorption_J_per_mol_K_at_250_C_and_1_bar": -154, "desorption": {"log10_prefactor_per_second_at_250_C": 16.6, "arrhenius_activation_energy_eV_at_250_C": {"r²SCAN+rVV10": 0.7, "rev-vdW-DF2": 0.6, "optB88-vdW": 0.65, "HSE06-D3(BJ)": 0.57, "ωB97M-V": 0.69}, "log10_rate_constant_per_second": {"r²SCAN+rVV10": [8.2, 9.8, 10.9, 11.7], "rev-vdW-DF2": [9.4, 10.8, 11.7, 12.3], "optB88-vdW": [8.8, 10.3, 11.3, 12.0], "HSE06-D3(BJ)": [9.7, 11.1, 11.9, 12.5], "ωB97M-V": [8.4, 10.0, 11.0, 11.8], "spread": [1.5, 1.3, 1.0, 0.8]}}, "log10_share_of_sites_taken_if_it_did_not_react": {"r²SCAN+rVV10": [-3.5, -5.1, -6.2, -7.0], "rev-vdW-DF2": [-4.6, -6.0, -7.0, -7.7], "optB88-vdW": [-4.1, -5.6, -6.6, -7.4], "HSE06-D3(BJ)": [-5.0, -6.3, -7.2, -7.9], "ωB97M-V": [-3.6, -5.2, -6.3, -7.1], "spread": [1.5, 1.2, 1.0, 0.9]}}, "reactions": [{"equation": "C₂H₂N₃* + H₂O → triazole + OH*", "vibrations": "calculated", "over_its_transition_state_from_the_bound_molecule": {"log10_prefactor_per_second_at_250_C": 12.0, "arrhenius_activation_energy_eV_at_250_C": {"r²SCAN+rVV10": 2.23, "rev-vdW-DF2": 2.16, "optB88-vdW": 2.21, "HSE06-D3(BJ)": 2.34, "ωB97M-V": 2.37}, "log10_rate_constant_per_second": {"r²SCAN+rVV10": [-14.6, -9.5, -6.1, -3.6], "rev-vdW-DF2": [-13.7, -8.8, -5.4, -3.0], "optB88-vdW": [-14.3, -9.3, -5.9, -3.4], "HSE06-D3(BJ)": [-15.9, -10.5, -6.9, -4.3], "ωB97M-V": [-16.2, -10.8, -7.2, -4.5], "spread": [2.5, 2.0, 1.8, 1.5]}}, "log10_reverse_rate_constant_per_second": {"r²SCAN+rVV10": [-21.2, -15.0, -10.8, -7.8], "rev-vdW-DF2": [-20.7, -14.6, -10.5, -7.5], "optB88-vdW": [-21.5, -15.3, -11.0, -8.0], "HSE06-D3(BJ)": [-23.2, -16.6, -12.2, -8.9], "ωB97M-V": [-22.7, -16.2, -11.8, -8.7], "spread": [2.5, 2.0, 1.7, 1.4]}, "desorption_of_its_by_product": {"log10_prefactor_per_second_at_250_C": 16.7, "arrhenius_activation_energy_eV_at_250_C": {"r²SCAN+rVV10": 0.92, "rev-vdW-DF2": 0.87, "optB88-vdW": 1.01, "HSE06-D3(BJ)": 0.98, "ωB97M-V": 0.98}, "log10_rate_constant_per_second": {"r²SCAN+rVV10": [5.8, 7.9, 9.3, 10.3], "rev-vdW-DF2": [6.4, 8.4, 9.7, 10.6], "optB88-vdW": [4.7, 7.0, 8.5, 9.6], "HSE06-D3(BJ)": [5.0, 7.3, 8.8, 9.8], "ωB97M-V": [5.0, 7.3, 8.8, 9.8], "spread": [1.7, 1.4, 1.2, 1.0]}}, "log10_chance_that_a_colliding_molecule_reacts_before_it_leaves": {"r²SCAN+rVV10": [-22.8, -19.4, -17.0, -15.2], "rev-vdW-DF2": [-23.1, -19.5, -17.1, -15.4], "optB88-vdW": [-23.2, -19.6, -17.2, -15.4], "HSE06-D3(BJ)": [-25.6, -21.6, -18.9, -16.9], "ωB97M-V": [-24.6, -20.8, -18.2, -16.3], "spread": [2.8, 2.2, 1.9, 1.7]}, "log10_rate_per_site_per_second": {"r²SCAN+rVV10": [-18.1, -14.6, -12.3, -10.6], "rev-vdW-DF2": [-18.3, -14.8, -12.4, -10.7], "optB88-vdW": [-18.4, -14.9, -12.5, -10.8], "HSE06-D3(BJ)": [-20.8, -16.9, -14.2, -12.2], "ωB97M-V": [-19.8, -16.1, -13.5, -11.6], "spread": [2.7, 2.3, 1.9, 1.6]}}]}, "notes_on_the_results": {"doubts": ["The layer is crowded, in that its weakest molecule gains 0.5 eV less than a lone one in r²SCAN+rVV10. Any one molecule's loss can relieve that, so a fast loss may only thin the layer."]}, "run_times": ["r²SCAN+rVV10 relaxation in our DFT code, with the learned potential PET-MAD choosing the steps, 5 runs (116 to 124 atoms): 39 to 354 s each on 16 vCPUs (AMD EPYC, Intel Xeon).", "r²SCAN+rVV10 single point in our DFT code, with a search for lower electronic states, 12 runs (116 to 124 atoms): 38 to 189 s each on 16 vCPUs (AMD EPYC, Intel Xeon).", "r²SCAN+rVV10 relaxation of a molecule in our DFT code, with the learned potential PET-MAD choosing the steps, 2 runs (3 to 8 atoms): 14 to 87 s each on 8 vCPUs (AMD EPYC, Intel Xeon).", "r²SCAN+rVV10 single point of a molecule in our DFT code, with a search for lower electronic states, 2 runs (3 to 8 atoms): 15 to 100 s each on 8 vCPUs (AMD EPYC, Intel Xeon).", "search for the step's paths with the learned potential PET-MAD and D3(BJ) (124 atoms): 3,752 s on 32 vCPUs (Intel Xeon).", "r²SCAN+rVV10 search for saddles and their ends in our DFT code, with the learned potential PET-MAD choosing the steps, 2 runs (124 atoms): 2,211 to 4,209 s each on 16 vCPUs (Intel Xeon).", "anneals by molecular dynamics, and relaxations with a learned potential, and not DFT (116 atoms): 64 s on one shared H100.", "rev-vdW-DF2 single point of a molecule in our DFT code, with a search for lower electronic states, 2 runs (3 to 8 atoms): 9 to 78 s each on 8 vCPUs (AMD EPYC, Intel Xeon).", "optB88-vdW single point of a molecule in our DFT code, with a search for lower electronic states, 2 runs (3 to 8 atoms): 16 to 71 s each on 8 vCPUs (AMD EPYC, Intel Xeon).", "HSE06-D3(BJ) single point of a molecule in our DFT code, with a search for lower electronic states, 2 runs (3 to 8 atoms): 10 to 89 s each on 8 vCPUs (AMD EPYC, Intel Xeon).", "ωB97M-V single point of a molecule in our DFT code, with a search for lower electronic states, 2 runs (3 to 8 atoms): 44 to 224 s each on 8 vCPUs (AMD EPYC, Intel Xeon).", "rev-vdW-DF2 single point in our DFT code, with a search for lower electronic states (121 atoms): 56 s on 16 vCPUs (AMD EPYC).", "optB88-vdW single point in our DFT code, with a search for lower electronic states (121 atoms): 76 s on 16 vCPUs (AMD EPYC).", "HSE06-D3(BJ) single point in our DFT code, with a search for lower electronic states (121 atoms): 369 s on 16 vCPUs (Intel Xeon).", "ωB97M-V single point in our DFT code, with a search for lower electronic states (121 atoms): 737 s on 16 vCPUs (Intel Xeon).", "rev-vdW-DF2 single points on 6 structures in our DFT code, with a search for lower electronic states (124 atoms): 484 s on 16 vCPUs (AMD EPYC).", "optB88-vdW single points on 6 structures in our DFT code, with a search for lower electronic states (124 atoms): 340 s on 16 vCPUs (AMD EPYC).", "HSE06-D3(BJ) single points on 6 structures in our DFT code, with a search for lower electronic states (124 atoms): 1,152 s on 16 vCPUs (AMD EPYC).", "ωB97M-V single points on 6 structures in our DFT code, with a search for lower electronic states (124 atoms): 8,292 s on 16 vCPUs (Intel Xeon).", "r²SCAN+rVV10 force constants by finite differences in our DFT code, 11 runs (116 to 124 atoms): 127 to 1,078 s each on 16 vCPUs (AMD EPYC, Intel Xeon).", "r²SCAN+rVV10 force constants by finite differences in our DFT code, 2 runs (3 to 8 atoms): 57 to 483 s each on 8 vCPUs (AMD EPYC, Intel Xeon)."]}